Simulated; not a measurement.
{"formula": "CuMgMn3O8", "space_group": "C2/m", "property": "a calculation that gave no result", "of": {"calculation": "magnetocrystalline anisotropy", "settings": {"functional": "r2SCAN", "self-consistent": false}}, "method": {"name": "magnetocrystalline anisotropy, for the crystal as relaxed in r²SCAN+U (U = 3 eV on Cu and 1.7 eV on Mn)", "program": "dft"}, "notes": ["The remaining notes are on the crystal's structure and ground state.", "In our tests on ten oxides and oxychlorides of divalent Cu, the gap in r²SCAN with a U missed measured ones by 0.4 eV on average, and was from 1.0 too narrow to 0.4 too wide.", "r²SCAN+U can choose the wrong magnetic order, or give one to a crystal that really has none.", "Where Cu is beyond divalent, the gap and the moments can be false: r²SCAN with a U gave both to LaCuO₃, whose films are paramagnetic metals (Wang et al., arXiv:2504.07369, 2025).", "With a U, an order of the d orbitals can distort a crystal far more than it really does."], "caution": "The crystal's structure or ground state is in some doubt; see the notes after the results.", "structure": {"cell": {"a": 9.867, "b": 5.857, "c": 5.975, "beta": 124.32}, "sites": [["Cu", "2a", 0, 0, 0], ["Mg", "2d", 0, 0.5, 0.5], ["Mn", "2b", 0, 0.5, 0], ["Mn", "4e", 0.25, 0.25, 0], ["O", "4i", 0.2397, 0, 0.1974], ["O", "4i", 0.2649, 0, 0.8032], ["O", "8j", 0.0189, 0.2773, 0.7874]], "relaxed_in": "r²SCAN+U (U = 3 eV on Cu and 1.7 eV on Mn)", "starting_structure": "a calculated one from the Materials Project"}, "ground_state": {"method": "r²SCAN+U", "program": "dft", "energy_above_hull_meV_per_atom": 57, "magnetic_order": "ferrimagnetic", "kind_of_order_is_decided_in_this_method": false}, "notes_on_the_results": {"notes": ["The anisotropy is not settled, since the spins' response to spin–orbit coupling comes out unstable. An unstable response may be the method's fault, or the calculated collinear order may be no minimum.", "The remaining notes are on the crystal's structure and ground state.", "The crystal's relaxation began in space group R-3m with 13 atoms in the primitive cell, and didn't keep that symmetry.", "The magnetic order is undecided, since the lowest states are too close to rank with confidence.", "The gap depends on the order: in r²SCAN+U and on the same k-points, another state, with opposed spins and no net moment, has a gap that is 0.17 eV wider."]}, "run_times": {"this_calculation": ["r²SCAN single point with force-theorem magnetic anisotropy, stopped by an error, 3 runs (13 atoms, 4×4×4 k-mesh, spin-polarised): 26 to 75 s each on 16 vCPUs, summing to 2.4 min."]}}